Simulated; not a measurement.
{"formula": "ZrAuZn", "space_group": "P6_3/mmc", "property": "plasma frequency and Fermi velocity", "method": {"name": "r²SCAN", "program": "The DFT code and BoltzTraP2 26.3.1", "known_error": "In our tests on 28 metals, its plasma frequencies missed the measured ones by 13% in the median and were mostly too high, most of all in the magnets Fe and FeSn, at 1.7 and 2.6 times the measured."}, "notes": ["BoltzTraP2 interpolated the bands from 162 irreducible k-points. The sums over the Fermi surface are at 300 K, without spin–orbit coupling. The plasma frequency is Drude's, unscreened. All electrons are taken to have one mean free path λ, which isn't calculated. Correlations that make electrons heavier are left out."], "structure": {"cell": {"a": 4.566, "c": 5.822}, "sites": [["Zr", "2a", 0, 0, 0], ["Au", "2c", "1/3", "2/3", 0.25], ["Zn", "2d", "1/3", "2/3", 0.75]], "relaxed_in": "r²SCAN", "starting_structure": "a calculated one from the Alexandria database"}, "values": {"plasma_frequency_eV": 5.23, "rms_fermi_velocity_1e5_m_per_s": 6.37, "resistivity_times_mean_free_path_1e-16_ohm_m2": 11.8, "lowest_plasma_frequency_eV": 3.45, "highest_plasma_frequency_eV": 7.62, "resistivity_times_mean_free_path_along_best_axis_1e-16_ohm_m2": 5.81, "resistivity_times_mean_free_path_along_worst_axis_1e-16_ohm_m2": 24.2}, "ground_state": {"method": "r²SCAN", "program": "dft", "energy_above_hull_meV_per_atom": 0, "magnetic_order": "none"}, "notes_on_the_results": {"notes": ["The plasma frequency is 3.45 eV in the ab plane and 7.62 along c, with a root mean square of 5.23. On their own k-mesh, these sums have 0.45 states per eV and atom at the Fermi level.", "The resistivity times λ is 24.2 × 10⁻¹⁶ Ω m² in the ab plane and 5.81 along c, with a harmonic mean of 11.8."]}, "run_times": {"this_property": ["r²SCAN single point with band energies, 3 runs (6 atoms, 567 k-points): from 11 s (bands at 70 k-points) to 16 s (bands at 320 k-points) on 4 vCPUs (AMD EPYC), summing to 40 s.", "BoltzTraP2, band interpolation and Boltzmann transport, 2 runs (6 atoms, 7 bands): 7 s (70 irreducible k-points) and 7 s (162 irreducible k-points) on 4 vCPUs (AMD EPYC).", "Together these used 3.6 vCPU-minutes."]}}